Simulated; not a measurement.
{"formula": "Na3Si17", "space_group": "Fd-3m", "property": "relaxed structure and ground state", "method": {"name": "SCAN", "program": "VASP 6.6.1", "in_general": "The crystal is relaxed with density functional theory in VASP, a plane-wave PAW code, using SCAN, a meta-GGA functional, with spin. DFT starts from a learned potential's guess (PET-MAD or PET-OMat) where that lies near the starting structure, and from the starting structure too where the guess goes far. A few collinear magnetic orders are tried wherever a moment survives, and the relaxation keeps the starting symmetry unless such an order lowers it. All this is at 0 K, for perfectly ordered crystals, without zero-point energy, spin–orbit coupling, a Hubbard U or long-range dispersion forces. VASP gives the energies, forces and stresses, and our own optimiser moves the atoms and the cell, with the stress corrected for the finite cutoff."}, "values": {"volume_Å3_per_atom": 19.71, "density_g_per_cm3": 2.3, "formation_energy_eV_per_atom": 0.009, "band_gap_eV": 0.0, "magnetic_order": "none"}, "structure": {"origin_choice": 2, "cell": {"a": 14.664}, "sites": [["Na", "8a", 0.125, 0.125, 0.125], ["Na", "16d", 0.5, 0.5, 0.5], ["Si", "8b", 0.375, 0.375, 0.375], ["Si", "32e", 0.2822, 0.2822, 0.2822], ["Si", "96g", 0.0674, 0.0674, 0.8711]], "relaxed_in": "SCAN", "starting_structure": "a measured one from the Crystallography Open Database", "before_relaxation": {"space_group": "Fd-3m", "origin_choice": 2, "cell": {"a": 14.716}, "sites": [["Na", "8a", 0.125, 0.125, 0.125], ["Na", "16d", 0.5, 0.5, 0.5], ["Si", "8b", 0.375, 0.375, 0.375], ["Si", "32e", 0.282, 0.282, 0.282], ["Si", "96g", 0.0674, 0.0674, 0.8712]]}}, "measured": ["Measured at an unlisted temperature: a = 14.716 Å (Stefanoski et al., Crystal Growth & Design, 2013; COD 4507227). The relaxed volume is 1.1% smaller. In the measured cell, the relaxed fractional coordinates put every atom within 0.01 Å of its measured place."], "notes_on_the_results": {"notes": ["Relaxed Na₃Si₁₇: space group Fd-3m, 40 atoms in the primitive cell, 19.71 Å³ per atom, 2.30 g/cm³", "Neighbours: Na1 has 28 Si (12 at 3.91 and 16 at 3.99 Å). Na2 has 20 Si (2 at 3.17, 6 at 3.26 and 12 at 3.36 Å). Si1 has 4 Si at 2.36 Å and 4 Na at 3.17 Å. Si2 has 4 Si at 2.36 Å and 3 Na at 3.26 Å. Si3 has 4 Si (2 at 2.35, 1 at 2.36 and 1 at 2.39 Å) and 2 Na at 3.36 Å [2 more Na at 3.91 to 3.99 Å].", "Formation energy: 0.009 eV per atom, from bcc Na (space group Im-3m) and Si (space group Fd-3m).", "Magnetism: no moments survive from a start with parallel spins.", "Band gap (SCAN): none, so it is a metal. Its Fermi level lies about 0.8 eV above a gap of about 1.0 eV, with 6 electrons between them for every 40 atoms. The density of states at the Fermi level, averaged over about 0.1 eV, is 0.30 per eV per atom."]}, "run_times": {"this_calculation": ["The learned potential PET-MAD, first guess at the structure, which DFT may not use (40 atoms): 10 s on 4 vCPUs (Intel Xeon).", "VASP, SCAN single point (40 atoms, 2×2×2 k-mesh, spin-polarised, light settings): 7.8 min on 4 vCPUs (AMD EPYC).", "The learned potential PET-OMat, finite-difference Hessian to precondition DFT's relaxation, 2 runs (40 atoms): 11 s each on 4 vCPUs (Intel Xeon).", "VASP, SCAN relaxation, 2 runs (40 atoms): 14 min (4×4×4 k-mesh, 3 steps) and 14 min (3×3×3 k-mesh, 4 steps) on 16 vCPUs (AMD EPYC).", "VASP, SCAN single point with band energies (40 atoms, 4×4×4 k-mesh, bands at 22 k-points): 16 min on 16 vCPUs (AMD EPYC).", "Together these used 12 vCPU-hours."]}}